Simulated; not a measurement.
{"formula": "CuAlCr4Te8", "space_group": "F-43m", "property": "vacancy", "of": {"defect": "Cu vacancy", "charge": 0}, "method": {"name": "r²SCAN+rVV10 supercell, relaxed in a fixed cell", "program": "dft", "known_error": "In 25 pure metals the vacancy's energy was 0.3 eV from the measured one on average and up to 1.1 eV off, and five vacancies other than O's in compounds with a gap were 0.2 to 1.1 eV too low; no alloy or metallic compound was checked, and of magnetic compounds only two oxides, whose O vacancies were 0.3 and 0.9 eV too high."}, "notes": ["It is in an antiferromagnetic supercell of 84 atoms that repeats every 11.3 Å.", "In the compound the chemical potential of Cu is at most its element's, and wherever it is lower, the vacancy costs less by as much.", "This functional tends to spread holes that may really be localised, with a distortion and a deep level, and no starting structure was made to localise a single one.", "Only the neutral defect was calculated, though in a crystal with a gap a charged one may cost less.", "The values leave out spin–orbit coupling.", "The remaining notes are on the crystal's structure and ground state.", "The ground state's band edges weren't searched for again with spin–orbit coupling, so its gap with that may be too wide. The ground state's two gaps alone don't show whether spin–orbit coupling has inverted the bands.", "Without a U, the gap in r²SCAN+rVV10 of a compound with moments on an open d shell can be several times too narrow.", "With spin–orbit coupling a gap in r²SCAN+rVV10 is usually too narrow, unless the bands are inverted, so it needn't be nearer the real one than the gap without.", "r²SCAN+rVV10 can choose the wrong magnetic order, or give one to a crystal that really has none."], "caution": "The crystal's structure or ground state is in some doubt; see the notes after the results.", "structure": {"cell": {"a": 11.305}, "sites": [["Cu", "4a", 0, 0, 0], ["Al", "4c", 0.25, 0.25, 0.25], ["Cr", "16e", 0.6285, 0.6285, 0.6285], ["Te", "16e", 0.384, 0.384, 0.384], ["Te", "16e", 0.8679, 0.8679, 0.8679]], "relaxed_in": "r²SCAN+rVV10", "starting_structure": "a calculated one, made by putting other elements into a structure from the Materials Project or the Crystallography Open Database and relaxing it with the learned potential PET-OMat"}, "values": {"formation_energy_with_its_atom_put_in_its_element_eV": 0.22, "the_same_with_no_atom_moved_eV": 0.25, "element_as": "fcc Cu (space group Fm-3m)", "change_of_net_moment_muB": null}, "ground_state": {"method": "r²SCAN+rVV10", "program": "dft", "energy_above_hull_meV_per_atom": 0, "magnetic_order": "antiferromagnetic", "kind_of_order_is_decided_in_this_method": false}, "notes_on_the_results": {"notes": ["Relaxing moves the nearest atoms: 4 Te by under 0.01 Å.", "It has no net moment in this cell, where both spins share an odd number of electrons equally, though a lone vacancy would have at least one unpaired. The crystal's gap in r²SCAN+rVV10 is 0.39 eV, and the vacancy leaves 1.0 holes in the valence band or near it. Electrons or holes crowd the band of so small a cell, and an estimate of that, 0.10 eV, has been taken off the energy.", "A learned potential (PET-OMat) gave DFT its first guess, and found no other low minimum by pushing the atoms around this vacancy.", "The remaining notes are on the crystal's structure and ground state.", "The magnetic order is undecided, since the lowest states are too close to rank with confidence.", "The gap depends on the order: in r²SCAN+rVV10 and on the same k-points, another state, with a net moment of 12.0 μB per formula unit, has no gap."]}, "run_times": {"this_property": ["The learned potential PET-OMat, relaxations of a supercell with a vacancy (83 atoms, 1 defect position): 36 s on 16 vCPUs (AMD EPYC).", "r²SCAN+rVV10 relaxation in a fixed cell, 2 runs (6 k-points, spin-polarised): 2.3 min (84 atoms, 4 steps) and 2.4 min (83 atoms, 5 steps) on 16 vCPUs.", "r²SCAN+rVV10 single point, 5 runs (spin-polarised): from 18 s (28 atoms, 18 k-points) to 3.0 min (83 atoms, 24 k-points) on 16 vCPUs (AMD EPYC), summing to 7.0 min.", "Together these used 3.3 vCPU-hours.", "Its runs, timed or not, include those on the perfect crystal, but not any shared ones behind its element's energy."]}}